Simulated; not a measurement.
{"property": "XPS core-level shifts at a defect", "host": "zinc-blende InP", "formula": "InP", "space_group": "F-43m", "defect": "Zr on a site of In", "symbol": "Zr_In(+1)", "charge": 1, "series": ["Core-level shifts of the host's atoms around a guest on a site of In in zinc-blende InP"], "method": "Every value is calculated by DFT, and not measured, in the plane-wave PAW program VASP 6.6.1. The cell has 216 sites, on a lattice from r²SCAN in our DFT code, with one mean-value k-point, a cutoff of 320 eV and the PAW files In, P_GW and Zr_sv. The In that gets a hole has In_d instead, whose d shell is in the valence, both with the hole and without, but not in the relaxation or the table of atoms. The start is the lowest state of this charge in an earlier search of many sites, shapes and spins, in r²SCAN and HSE06. Its relaxation is in the meta-GGA r²SCAN, as a closed shell. That state's bonds, charges and core levels are used to choose at most three atoms, within 5.5 Å of the defect. On that structure, r²SCAN, the screened hybrid HSE06 and the GGA PBEsol give each one's binding energy as the difference of two total energies (ΔSCF), without and with a whole core hole. Its electron leaves the cell, the valence electrons relax, and the atoms and the other core electrons are held. The hole has no spin, and there is no spin–orbit coupling. Such an energy holds a constant of the PAW file, so only its shift is given, from a reference in the same supercell. Our own code aligns each cell with the perfect one by its far atoms' core levels, and takes out the potential of a charged defect's images, as Kumagai and Oba's point charges (Phys. Rev. B 89, 195205) in the crystal's calculated static permittivity. Bader charges are from critic2, with the smooth valence density summed in the whole density's basins, so they can differ from all-electron ones. The warm-ups start from neutral atoms' density, which in a charged cell draws a harmless warning from VASP's mixer (BRMIX).", "definitions": "A positive shift is to a higher binding energy. It's that between two peaks of one sample, with one Fermi level, in the limit of few defects. A defect that moves the Fermi level also moves all the peaks together, which isn't counted. A charged defect's own potential is counted, with no screening by free carriers or by a nearby defect of the other sign. The initial-state part is from the Kohn–Sham core level in the ground state, and the screening part is the rest, which is negative where the electrons screen the hole better than at the reference. The final state is the one that an SCF with a closed shell reached, and there are no satellites, widths or intensities. Few atoms lie beside a dilute defect, so a shift doesn't show that its peak could be seen. A small v is a vacancy.", "lab_check": "This method missed its lab check, whose mark was a mean miss of 25%. On 36 shifts of a host's atom with one or two known bonds changed, r²SCAN's mean miss was 0.63 eV, or 56% of the measured shifts' mean size (59% in HSE06 and 52% in PBEsol). Of the 34 that were measured at 0.3 eV or more, it gave 33 the right sign and 1 almost no shift, but it gave the smaller shift of Si–H in silicon the wrong sign. All are lines of O, C, Si, Ge or As, so no metal's line was checked, and none was measured at a lone defect in a bulk crystal. They are of the same bond at a surface, at an interface or in a film, where its strain, screening and charge differ. Our shift was too large in 13 of the 14 where our defect was charged (mostly O–H), and too small in 15 of the 22 where it was neutral. On 6 shifts between two forms of a guest, mostly in heavily doped or implanted samples, r²SCAN's mean miss was 2.55 eV (89%), with every sign right. Most of that miss is from two shifts in SiO₂ between forms of opposite charge, which it made about 2.5 times too large.", "known_error": "In our tests in r²SCAN, a cell about twice as large moved 35 shifts at 16 charged defects by a mean 0.02 eV (1.5% of their mean size) and at most 0.08, and 12 shifts at 6 neutral ones by a mean 0.04 eV (6%) and at most 0.15, at a deep defect in silicon. A cutoff of 600 eV with harder PAW files for the light elements moved 20 shifts by a mean 0.01 eV (0.7%). Like atoms' core levels in the perfect cells differ by up to 0.04 eV, and mostly by under 0.01, so a shift of under 0.1 eV means little. Searching 47 defects again, with three times the random moves, found a state that was over 0.1 eV lower at 5 of their 154 stable charges (3%), all in oxides.", "notes": ["Zr's own line isn't given, as this defect is the reference for Zr's other forms in this crystal.", "With one k-point, atoms that should be alike beside a deep defect in silicon can differ in their places and shifts, and the most shifted of them is the one given. This host's narrow gap probably gives it the same error.", "In our tests on a few gas molecules, the frozen core of this PAW file for P made P 2p shifts about 8% larger than all-electron ΔSCF's in PySCF."], "lines": [{"line": "P 2p", "atom": "P2", "which": "the P whose bonds the defect changes most, or one of several such, which is on or near a site of its own, 2.5 Å from the nearest part of the defect", "neighbours_in_r²SCAN": "1 Zr at 2.53 Å and 3 In at 2.60 Å", "Bader_charge_in_r²SCAN_e": -1.04, "against": "the line of P in the perfect crystal", "shift_eV": {"r²SCAN": 0.2, "HSE06": 0.21, "PBEsol": 0.16}, "agreement_between_methods": "The three methods agree on the sign. They span 0.05 eV, or 26% of their mean size.", "parts_in_r²SCAN_eV": {"initial_state": 0.13, "screening": 0.07}, "alignment_and_images_included_in_r²SCAN_eV": 0.18, "reference_sites_in_r²SCAN": [{"neighbours": "4 In at 2.56 Å", "Bader_charge_e": -0.82}]}, {"line": "In 3d", "atom": "In6", "which": "of the In at and around the defect, the one with the largest initial-state shift, which is on or near a site of its own, 4.2 Å from the nearest part of the defect", "neighbours_in_r²SCAN": "4 P at 2.55 to 2.60 Å", "Bader_charge_in_r²SCAN_e": 0.82, "against": "the line of In in the perfect crystal", "shift_eV": {"r²SCAN": 0.28, "HSE06": 0.29, "PBEsol": 0.26}, "agreement_between_methods": "The three methods agree on the sign. They span 0.03 eV, or 11% of their mean size.", "parts_in_r²SCAN_eV": {"initial_state": 0.29, "screening": -0.01}, "alignment_and_images_included_in_r²SCAN_eV": 0.18, "reference_sites_in_r²SCAN": [{"neighbours": "4 P at 2.56 Å", "Bader_charge_e": 0.82}]}], "structure_in_r²SCAN": {"shape": "One Zr lies on a 4-fold site of In, with 4 P at 2.53 Å.", "largest_force_eV_per_Å": 0.02, "nearest_and_most_shifted_atoms": {"columns": "atom, x, y and z (Å from the defect's middle), Bader charge (e), and initial-state shift (eV; In 3d and P 2p) from its own site in the perfect crystal, or for one of the defect's own atoms from its reference. The initial-state shifts of In are rough here, with the d shell frozen, which has moved them by up to 0.6 eV, or more than their size", "rows": ["Zr1 0.000 0.000 0.000 +1.82 –", "P2 -1.459 1.460 -1.459 -1.04 +0.13", "P3 1.456 -1.455 -1.467 -1.04 +0.13", "P4 1.455 1.468 1.456 -1.04 +0.13", "P5 -1.467 -1.455 1.456 -1.04 +0.13", "In6 2.966 -2.966 0.014 +0.82 +0.33", "In7 0.013 -2.965 2.967 +0.82 +0.33", "In8 2.966 -0.012 2.967 +0.82 +0.33", "In9 -0.023 -2.967 -2.976 +0.82 +0.32", "In10 -2.976 -2.966 -0.023 +0.82 +0.32", "In11 2.968 0.024 -2.975 +0.82 +0.32", "In12 -2.976 0.024 2.967 +0.82 +0.32", "In13 2.967 2.977 -0.023 +0.82 +0.32", "In14 -0.023 2.977 2.967 +0.82 +0.32", "In15 -2.974 -0.013 -2.973 +0.83 +0.32", "In16 -2.973 2.975 0.014 +0.83 +0.32", "In17 0.014 2.975 -2.973 +0.83 +0.32"]}, "primitive_cell_Å": ["2.9534 -2.9534 0.0000", "-2.9534 0.0000 -2.9533", "2.9534 2.9534 0.0000"], "supercell_matrix": [[-3, -6, -3], [-3, 0, 3], [-3, 0, -3]], "nearest_image_Å": 17.7}, "run_times": ["r²SCAN relaxation in VASP, with core levels and a triplet's single point (216 atoms): 1,344 s on 16 vCPUs (AMD EPYC).", "r²SCAN relaxation of the perfect cell in VASP, with core levels (216 atoms): 286 s on 16 vCPUs (Intel Xeon).", "r²SCAN single point in VASP, and its Bader charges in critic2, 2 runs (216 atoms): 446 to 571 s each on 16 vCPUs (AMD EPYC).", "r²SCAN single points without a core hole and with each, in VASP, from a semilocal warm-up, 4 runs (216 atoms): 723 to 1,050 s each on 16 vCPUs (AMD EPYC, Intel Xeon).", "HSE06 single point without a core hole, in VASP, from a semilocal warm-up, 4 runs (216 atoms): 1,669 to 2,731 s each on 16 vCPUs (AMD EPYC).", "HSE06 single point with a core hole, in VASP, from a semilocal warm-up, 4 runs (216 atoms): 1,694 to 2,738 s each on 16 vCPUs (AMD EPYC).", "PBEsol single points without a core hole and with each, in VASP, from a semilocal warm-up, 4 runs (216 atoms): 291 to 748 s each on 16 vCPUs (AMD EPYC, Intel Xeon).", "PBEsol single point without a core hole, in VASP, from a semilocal warm-up (216 atoms): 126 s on 16 vCPUs (Intel Xeon)."]}